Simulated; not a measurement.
{"formula": "Cs3PdCl6", "space_group": "P2_1/c", "property": "relaxed structure and formation energy", "method": {"name": "r²SCAN+rVV10", "program": "dft"}, "notes": ["The hull is built from a list of measured and predicted phases of these elements, in the same method. Most of those were relaxed by a learned potential and then loosely by DFT, which in a few left the potential's cell as it was.", "In our tests the cohesive energies of 22 transition metals missed by 0.4 eV per atom on average, and a compound carries its elements' errors in proportion.", "A label such as Cs1 counts that element's sites, in the structure's order.", "The formation energy is relative to bcc Cs, fcc Pd (ferromagnetic in r²SCAN+rVV10, unlike the real metal; the moments lower that metal by about 10 meV per Pd atom) and Cl₂ molecules.", "Our list of phases has no other structure of this formula, so none was compared.", "Its gap is called direct or indirect in the zone of the magnetic cell, which is twice as large as the crystal's primitive cell and folds its bands.", "Without a U, the gap in r²SCAN+rVV10 of a compound with moments on an open d shell can be several times too narrow.", "r²SCAN+rVV10 can choose the wrong magnetic order, or give one to a crystal that really has none."], "structure": {"cell": {"a": 7.405, "b": 8.321, "c": 13.181, "beta": 123.33}, "sites": [["Cs", "2a", 0, 0, 0], ["Cs", "4e", 0.2858, 0.0731, 0.7565], ["Pd", "2d", 0.5, 0, 0.5], ["Cl", "4e", 0.2296, 0.0211, 0.2933], ["Cl", "4e", 0.259, 0.6477, 0.0281], ["Cl", "4e", 0.3861, 0.2318, 0.046]], "relaxed_in": "r²SCAN+rVV10", "before_relaxation": {"source": "a calculated one from the Alexandria database", "space_group": "P2_1/c", "cell": {"a": 7.857, "b": 8.337, "c": 13.56, "beta": 124.57}, "sites": [["Cs", "2a", 0, 0, 0], ["Cs", "4e", 0.2758, 0.0648, 0.7548], ["Pd", "2d", 0.5, 0, 0.5], ["Cl", "4e", 0.2195, 0.0231, 0.2966], ["Cl", "4e", 0.2879, 0.6578, 0.0361], ["Cl", "4e", 0.3821, 0.2354, 0.0508]]}}, "values": {"formation_energy_eV_per_atom": -1.676, "energy_above_hull_meV_per_atom": 82, "cohesive_energy_eV_per_atom": 3.14, "band_gap_eV": 0.72, "gap_is_direct": false, "least_direct_gap_eV": 0.73, "density_g_per_cm3": 3.51, "volume_Å3_per_atom": 33.93, "magnetic_order": "antiferromagnetic", "kind_of_order_is_decided_in_this_method": true, "net_moment_μB_per_formula_unit": 0.0, "dimensions_of_bonding": 3, "is_polar": false, "nearest_neighbours_Å": {"Pd–Cl": 2.34, "Cs–Cl": 3.22}, "neighbours": {"Cs1": "6 Cl (2 at 3.22, 2 at 3.26 and 2 at 3.41 Å) [CsCl₆ octahedron, angles 84 to 96°]", "Cs2": "9 Cl at 3.44 to 4.06 Å", "Pd": "6 Cl (2 at 2.34, 2 at 2.36 and 2 at 2.57 Å) [PdCl₆ octahedron, uneven bonds]", "Cl1": "1 Pd at 2.34 Å and 4 Cs (3 at 3.26 to 3.59 and 1 at 4.06 Å)", "Cl2": "1 Pd at 2.36 Å and 4 Cs at 3.41 to 3.78 Å", "Cl3": "1 Pd at 2.57 Å and 4 Cs at 3.22 to 3.71 Å"}, "lowest_mixture_of_other_formulas": [{"formula": "Cs2PdCl5", "space_group": "P4/mmm", "share_of_atoms": 0.8, "formation_energy_eV_per_atom": -1.612, "structure_is_from": "Alexandria"}, {"formula": "CsCl", "space_group": "Pm-3m", "share_of_atoms": 0.2, "formation_energy_eV_per_atom": -2.341, "structure_is_from": "the Materials Project"}], "energy_above_that_mixture_meV_per_atom": 82}, "notes_on_the_results": {"notes": ["DFT reaches this structure both by itself and after a learned potential has taken the relaxation's first steps. No distortion of lower symmetry was looked for, except any that an order of spins or orbitals brings, so the crystal may be unstable against one."], "on_the_method": {"known_error": "On compounds with a large volume per atom in our tests, it missed measured formation enthalpies by 0.06 eV per atom and volumes by 1.7% on average. Its competing phases and elements may have used any of our builds. Put on one zero, their energies agreed within 0.13 meV per atom in nine of ten, but about one magnetic run in fifty ended in another state."}}, "run_times": {"relaxation_and_ground_state": ["The learned potential PET-MAD, first guess at the structure, which DFT may not use (20 atoms): 10 s on 4 vCPUs (AMD EPYC).", "r²SCAN+rVV10 single point, 15 runs: from 5 s (20 atoms, 36 k-points, light settings) to 41 s (40 atoms, 32 k-points, spin-polarised) on 16 vCPUs, summing to 4.1 min.", "r²SCAN+rVV10 relaxation, 3 runs (20 atoms, spin-polarised): from 8 s (18 k-points, 2 steps) to 29 s (18 k-points, 7 steps) on 16 vCPUs, summing to 61 s.", "r²SCAN+rVV10 single point with band energies, 2 runs (40 atoms, 32 k-points, spin-polarised): 4.5 min (bands at 53 k-points) and 6.9 min (bands at 56 k-points) on 16 vCPUs (Intel Xeon).", "Together these used 4.4 vCPU-hours."]}}